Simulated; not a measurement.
{"formula": "Fr3Lu(PO4)2", "space_group": "P-3m1", "property": "point defect", "of": {"defect": "Fr vacancy", "site": ["Fr", "2d", "1/3", "2/3", 0.2264]}, "method": {"name": "r²SCAN supercell at one k-point, searched from several starting structures in PBEsol, corrected for its size, and set against HSE06's band edges", "program": "VASP 6.6.1, with our DFT code for the band edges and the permittivity, and pydefect 0.10.1 for the correction", "known_error": "This sort of defect wasn't checked systematically, but donors' levels deeper than 0.1 eV were 0.4 eV from measured ones on average, and anion vacancies' 0.6 eV, and localised holes were up to 0.8 eV too deep; formation energies were 0.5 eV off for Schottky and Frenkel pairs, nearly all in halides, and a like calculation of neutral oxygen vacancies was 0.8 eV off."}, "notes": ["The remaining notes are on the crystal's structure and ground state.", "Nearly all the compounds of Fr from which the hull is built are copies of like elements' compounds, so a missing competing phase is likelier than usual.", "The gap in r²SCAN is typically 20 to 30% too narrow, by our tests."], "caution": "Some of these results are doubtful; see the notes after them.", "values": {"host_band_gap_eV": 6.08, "stable_charges": [0, -1], "further_charges_may_be_stable": true, "transition_levels": [{"charges": "0/-1", "above_valence_band_eV": 1.32, "below_conduction_band_eV": 4.76, "kind": "hole localised at the defect"}], "formation_energy_with_fermi_level_at_valence_band_top_eV": {"0": 1.09, "-1": 2.41}, "formation_energy_with_fermi_level_in_mid_gap_eV": -0.63, "growth_for_these_energies": {"favours_the_defect": "most", "chemical_potentials_from_elements_at_0_K_eV": {"Fr": -2.54}, "in_equilibrium_with": ["O₂ gas at 1000 K and 1 bar", "solid FrLuP₂O₇ (structure by analogy)"]}, "opposite_growth": {"chemical_potentials_from_elements_at_0_K_eV": {"Fr": -0.7}, "in_equilibrium_with": ["solid Fr₃PO₄ (structure by analogy)", "solid Lu₂O₃ from the Materials Project", "solid Fr₂P₃ (structure by analogy)"], "adds_to_formation_energy_eV": 1.84}, "unpaired_electrons": {"0": 1, "-1": 0}, "capture_of_a_carrier": {"charge_before": 0, "captures": "electron", "zero_phonon_line_eV": 4.76, "relaxation_energy_eV": 1.33, "mean_phonon_energy_meV": 72, "huang_rhys_factor": 18.6, "classical_barrier_to_nonradiative_capture_eV": 2.2, "emission_peak_if_radiative_eV": 3.43, "emission_width_at_300_K_eV": 0.78}}, "structure": {"cell": {"a": 5.768, "c": 8.76}, "sites": [["Fr", "1a", 0, 0, 0], ["Fr", "2d", "1/3", "2/3", 0.2264], ["Lu", "1b", 0, 0, 0.5], ["P", "2d", "1/3", "2/3", 0.6967], ["O", "2d", "1/3", "2/3", 0.8714], ["O", "6i", 0.1865, 0.8135, 0.6382]], "relaxed_in": "r²SCAN", "starting_structure": "a guess, made by putting other elements into a known structure and scaling its cell"}, "ground_state": {"method": "r²SCAN", "program": "our DFT code", "energy_above_hull_meV_per_atom": 0, "magnetic_order": "none"}, "notes_on_the_results": {"notes": ["Charges from +1 to −1 were calculated, in a supercell of 56 atoms whose images lie 10.5 Å apart. There, at one mean-value k-point, away from Γ, VASP relaxed six defect structures with PBEsol, and then, with r²SCAN, the best at each charge that the defect held. A relaxation stops, often at its first step in the second functional, once it is predicted to gain under 4 meV more in the first or 8 meV in the second, and that gain is counted. One that runs out of steps may have up to 50 meV left. The size correction (after Kumagai and Oba) uses a static permittivity of 9.5 to 11.4 by axis. Of two sites it is on the one that is lowest at a charge of −1, by 0.14 eV in PBEsol. Its other charges were started only there, and on another site its levels may differ.", "Aligned by the mean electrostatic potential, HSE06's valence-band top lies 0.81 eV below r²SCAN's, and its conduction-band bottom 0.09 eV above r²SCAN's, whose gap is 5.17 eV with the supercell's settings. These values leave out spin–orbit coupling, which hardly changes the ground state's gap. Unless it is said below, a deep level stays put while those edges move, so its depth changes by that edge's shift.", "At the level (0/−1) the hole is localised on a pair of O that were 2.51 Å apart. Its energy is taken from the orbital that it empties, in the distorted cell with that orbital filled, since r²SCAN would spread it out, and moves with the valence-band top from r²SCAN to HSE06. It isn't known whether the defect can turn positive, since no starting structure put a second hole into the first one's distortion.", "At a charge of −1, its 10 nearest O (at first 3.11 to 3.44 Å away) move by under 0.05 Å on average, and its 3 nearest P (at first 3.40 Å away) move about 0.05 Å inwards. At a charge of 0 the defect has the localised hole. It is shared by two O, which close from 2.51 to 2.28 Å and hold 56% and 33% of its orbital.", "At a charge of 0 the defect can capture an electron from the conduction-band bottom, which frees 4.76 eV. The atoms then move, by 4.3 amu^½ Å in mass-weighted distance, and give 1.33 eV to phonons, so the emission peaks at 3.43 eV. Of that relaxation, 0.45 eV is the correction for the cell's size, mostly for the ions' polarisation beyond it. The motion and its forces are only those within the cell. By the forces that set off that motion, the phonons' mean energy is 72 meV, and so the Huang–Rhys factor is 19. That makes the band 0.73 eV wide at half its height in the cold, and 0.78 eV at 300 K. The two states' parabolas cross 2.2 eV up, which is the classical barrier to capture without light. Any error in HSE06's gap passes into these energies. Stiff modes rule the phonons' mean energy, so the Huang–Rhys factor is a lower bound. In our tests in GaN, this method's emission peaks were 0.15 to 0.9 eV too low.", "By this method a hole also traps itself in the perfect crystal, by 0.91 eV, so no more than the rest of its depth binds it to the defect.", "O₂ is taken as no richer than at 1000 K and 1 bar, and all else is at 0 K. With the Fermi level less than 3.67 eV below the conduction-band bottom its energy is below zero, so it would form until it had pushed the Fermi level back.", "HSE06 often makes so wide a gap too narrow, by a few tenths of an eV or, in the widest, by over 2 eV, so levels may lie further from one edge or both than is given, and one just inside the true gap may be missed. The edges' error also passes into the formation energies of charged states, and of those with a shallow or localised carrier."]}, "run_times": {"this_property": ["Our DFT code, r²SCAN single point (14 atoms, 48 k-points): 12 s on 4 vCPUs (Intel Xeon).", "Our DFT code, HSE06 single point with band energies (14 atoms, 36 k-points, bands at 2 k-points): 2.6 min on 16 vCPUs (Intel Xeon).", "Our DFT code, r²SCAN single point with band energies (14 atoms, 100 k-points, bands at 4 k-points): 16 s on 4 vCPUs (Intel Xeon).", "Our DFT code, r²SCAN DFPT Γ-point phonons, permittivity and Born charges with their ground state (14 atoms, 48 k-points, 4×4×4 k-mesh for the field's response in a reduced basis): 3.2 min on 16 vCPUs (AMD EPYC).", "pydefect, finite-size charge corrections, 14 runs: 2 to 3 s each on 4 vCPUs (Intel Xeon), summing to 30 s.", "Its runs, timed or not, include those on the perfect crystal, and any on an element, but not those behind its hull of competing phases."]}}